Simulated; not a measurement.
{"material": "perovskite SrTiO₃ with 1 Y for Ti and 1 F for O in 8 formula units, in the lowest arrangement found, stress-free", "wanted": "its permittivity, soft modes and gap, as a capacitor's dielectric", "series": ["perovskite SrTiO₃ with 1 M for Ti and 1 F for O in 8 formula units, in the lowest arrangement found, stress-free: M changes", "perovskite SrTiO₃ with 1 Y for Ti in 8 formula units, made neutral, in the lowest arrangement found, stress-free: what makes it neutral changes", "perovskite SrTiO₃ with n times 1 Y for Ti and 1 F for O, in the lowest arrangement found, stress-free: the share changes", "perovskite ATiO₃ with 1 Y for Ti and 1 F for O in 8 formula units, in the lowest arrangement found, stress-free: A changes", "perovskite SrMO₃ with 1 Y for M and 1 F for O in 8 formula units, in the lowest arrangement found, stress-free: M changes"], "method": "Plane-wave PAW DFT in VASP 6.6.1 (a patched build, r10), at 0 K and without spin, in a neutral periodic cell, Sr₈Ti₇YO₂₃F. It has a cutoff of 600 eV, mostly the GW potentials, a correction for Pulay stress, and 8 k-points, moved a quarter of a step off Γ. The learned potential PET-MAD relaxed all 3 distinct arrangements of the added and missing atoms. It then searched for distortions from 40 shaken starts, and PBEsol relaxed its lowest 3 minima and went on from the lowest. Each functional relaxed the atoms and the lattice itself, and went on downhill wherever a vibration at Γ was unstable, alone or with a strain, whose stiffness was taken from the learned potential. So only distortions with this cell's period were tried. Force constants are by central differences: along all 117 directions in PBEsol, and along the soft and polar ones (20 in r²SCAN+rVV10 and 23 in the LDA) in the others, with PBEsol's between the rest. Optical permittivities and Born charges are by perturbation theory, which VASP doesn't have for meta-GGAs. So each permittivity that is labelled r²SCAN+rVV10 has that functional's structure and forces, but PBEsol's optical part and Born charges on that structure. For fields of 1 MV/cm, the atoms are relaxed at fixed strain under the field's forces on their zero-field Born charges, with the symmetry that the field leaves. Gaps are on a finer mesh through Γ. A hybrid's is for the r²SCAN+rVV10 structure, as PBEsol's gap there plus the hybrid's change from it on a coarse mesh. The dielectric-dependent hybrid is PBE0 with its share of exact exchange set to 1 over PBEsol's mean optical permittivity there.", "definitions": "Permittivities are relative and at fixed strain, for one domain with classical ions at 0 K, and have no part from moving walls, hopping defects or carriers. a, b and c are the conventional axes of the ideal perovskite structure, as this cell deforms them. Where it shears them, values along a, b and c are along the three perpendicular directions that lie nearest to them. A mean is a third of the trace. A numerical range is for every force constant being 0.1 eV/Å² stiffer or softer, and a permittivity is given as over a value where a direction that carries a dipole is too flat to resolve. The permittivity between two fields is the change in electric displacement over the change in field, each applied to the relaxed cell. An axis's soft mode is the lowest transverse vibration that gives at least a tenth of the ions' permittivity along it, or else the one that gives most. Where several give about a tenth, a slight change in the forces can change which that is. A negative frequency is an imaginary one. A polar distortion is one that allows a polarisation which the ions on their ideal sites wouldn't, and may be only a dopant's off-centring. Shifts are from the nearest ideal sites, less the anions' mean shift. Their polarisation has no part from the electrons, and includes that of the atoms that move around a dopant or vacancy, which isn't ferroelectricity. Space groups hold within 0.012 Å, and coordinations are Hoppe's effective ones. A cell's framework is the bonds of the cations on Ti's sites, up to 1.3 times each one's mean length. The cell counts as its phase while it keeps most of the ideal framework's bonds, gains few others, and keeps roughly its shape, so it may be tilted, distorted, or rebuilt around a dopant.", "known_errors": ["Against measurements, where the first method is judged by marks that were set beforehand. In these checks alone, a cell with any polar distortion counts as having a 1/ε of 0, since none of the measured crystals is ferroelectric.", "1/ε of titanates and KTaO₃ at room temperature, in r²SCAN+rVV10, PBEsol and the LDA: 5 values are off by a mean 46%, 61% and 32%, or with signs −43%, −61% and −12% (mark 20%). That misses. Scored again afterwards, with each polar cell's own permittivity: 5 values are off by a mean 36%, 42% and 32%, or with signs −33%, −41% and −12%.", "1/ε of rutile, titanates and BaZrO₃ under 50 K, in r²SCAN+rVV10, PBEsol and the LDA: 6 values are off by a mean 32%, 49% and 31%, or with signs −27%, −49% and −2.7% (mark 20%). That misses.", "1/ε between undoped oxides or their axes, in r²SCAN+rVV10, PBEsol and the LDA: 20 changes are off by 23%, 24% and 26% of their mean size (mark 50%); the sign is right in 20, 20 and 20 of 20 (mark 80%). That passes. Scored again afterwards, with each polar cell's own permittivity: 20 changes are off by 24%, 26% and 26% of their mean size; the sign is right in 20, 19 and 20 of 20.", "1/ε with doping or alloying, in rutile, perovskites and MgO, where Al in rutile has only a sign, in r²SCAN+rVV10, PBEsol and the LDA: 7 changes are off by 132%, 122% and 136% of their mean size (mark 50%); the sign is right in 8, 5 and 7 of 10 (mark 80%). That misses. Scored again afterwards, with each polar cell's own permittivity: 7 changes are off by 62%, 72% and 63% of their mean size; the sign is right in 8, 6 and 7 of 10.", "Whether a crystal, alloy or strained film is ferroelectric when cold, in r²SCAN+rVV10, PBEsol and the LDA: it's right in 17, 15 and 17 of 19 (mark 80%). That passes.", "SrTiO₃'s permittivity between ±1 MV/cm at room temperature, from a fit that is probably extrapolated, and which of two directions in rutile a field lowers more, in r²SCAN+rVV10, PBEsol and the LDA: 1 value is off by 39%, 54% and 17%, or with signs 39%, 54% and 17% (mark 30%); the sign is right in 1, 1 and 1 of 1 (mark 100%). That misses.", "Undoped oxides' soft modes at room temperature, in r²SCAN+rVV10, PBEsol and the LDA: 11 values are off by a mean 17%, 27% and 15%, or with signs −14%, −27% and −9% (mark 15%). That misses.", "Undoped oxides' lattice constants at room temperature, in r²SCAN+rVV10, PBEsol and the LDA: 12 values are off by a mean 0.2%, 0.3% and 1.2%, or with signs −0.2%, −0.3% and −1.2% (mark 0.5%). That passes.", "Undoped oxides' optical permittivity, which for the first method is PBEsol's on its structure, in r²SCAN+rVV10, PBEsol and the LDA: 7 values are off by a mean 15%, 16% and 15%, or with signs 15%, 16% and 15% (mark 10%). That misses.", "Undoped oxides' gaps, mostly optical ones, in HSE06, the dielectric-dependent hybrid, r²SCAN+rVV10, PBEsol and the LDA: 18 values are off by a mean 8%, 6%, 29%, 42% and 40%, or with signs −2.6%, 3.0%, −29%, −42% and −40% (mark 10%); 11 changes are off by 38%, 20%, 38%, 48% and 43% of their mean size (mark 50%); the sign is right in 10, 11, 10, 9 and 10 of 11 (mark 80%). That passes.", "Undoped SrTiO₃ is slightly ferroelectric here in r²SCAN+rVV10 and PBEsol, but not in the LDA, so a change that undoes this can raise its permittivity. The real crystal isn't polar even when cold, because of its ions' quantum motion, which is left out here.", "A ferroelectric cell's permittivity is that of one frozen domain. So a dopant or strain that makes it more polar can lower it here, and yet raise it at room temperature, by bringing the Curie point nearer. No such permittivity has a check against measurements.", "A finer k-mesh moved a soft mode's force constant by up to 0.1 eV/Å² in rutile, anatase and SrTiO₃, which is about 3% of a permittivity of 100, and 30% of one of 1,000. Equivalent axes can differ by as much. Four cases were repeated whole on finer meshes, which moved their gaps by under 1%.", "In the first 63 repeats in Quantum ESPRESSO, with other potentials, PBEsol's 1/ε differed by a median 3%. Soft crystals differed more: KTaO₃'s permittivity was about 330 here and 2,500 there, and BaO's 109 and 75.", "A doped cell is one arrangement, and not an average over them. So the arrangement, and the cell's shape, can decide the sign of a change, and of a trend with the share.", "The learned potential slightly favours polar forms. Of the first 135 cells that were searched again from another seed, two ended lower, by 1 and 4 meV per formula unit. "], "doubts": ["Some of these results are doubtful; see the notes after them."], "static_permittivity_along_a_b_c": {"r²SCAN+rVV10": [61.3, 48.0, 74.1], "PBEsol": [57.7, 45.2, 67.3], "LDA": [62.1, 49.4, 76.8]}, "mean_static_permittivity": {"r²SCAN+rVV10": 61.1, "PBEsol": 56.8, "LDA": 62.8}, "principal_static_permittivities": {"r²SCAN+rVV10": [45.0, 62.4, 75.9], "PBEsol": [43.1, 58.5, 68.7], "LDA": [48.8, 62.5, 77.0]}, "optical_permittivity_along_a_b_c": {"PBEsol on the r²SCAN+rVV10 structure": [5.44, 5.19, 5.49], "PBEsol": [5.41, 5.16, 5.46], "LDA": [5.55, 5.3, 5.6]}, "along c (the most polarisable axis in PBEsol)": {"static_permittivity's_numerical_range": {"r²SCAN+rVV10": [70.0, 79.6], "PBEsol": [63.8, 71.8], "LDA": [72.3, 83.0]}, "permittivity_between_fields_of_±1_MV_per_cm": {"r²SCAN+rVV10": 199, "PBEsol": 199, "LDA": 170}, "polarisation_gained_in_each_field_uC_per_cm2": {"r²SCAN+rVV10": [5.08, 30.01], "PBEsol": [4.81, 30.28], "LDA": [5.42, 24.52]}, "energy_stored_in_each_field_J_per_cm3": {"r²SCAN+rVV10": [2.33, 11.33], "PBEsol": [2.25, 14.51], "LDA": [2.53, 13.17]}}, "soft_mode_along_a_b_c_per_cm": {"r²SCAN+rVV10": [220, 140, 77], "PBEsol": [218, 137, 80], "LDA": [212, 142, 201]}, "its_share_of_the_ions'_permittivity": {"r²SCAN+rVV10": [0.11, 0.18, 0.13], "PBEsol": [0.12, 0.13, 0.12], "LDA": [0.27, 0.22, 0.29]}, "the_cell's_lowest_and_highest_optical_vibration_per_cm": {"PBEsol": [69, 810]}, "gap_eV": {"r²SCAN+rVV10": 2.64, "PBEsol": 2.31, "LDA": 2.2, "HSE06": 3.79, "dielectric-dependent hybrid": 3.95}, "dielectric-dependent_hybrid's_share_of_exact_exchange": 0.186, "space_group": {"r²SCAN+rVV10": "P1, with a polar distortion", "PBEsol": "P1, with a polar distortion", "LDA": "P1, with a polar distortion"}, "a_b_c_A": {"r²SCAN+rVV10": [3.95, 3.965, 3.947], "PBEsol": [3.942, 3.964, 3.938], "LDA": [3.902, 3.916, 3.899]}, "angles_deg": {"r²SCAN+rVV10": [90.0, 90.1, 89.8], "PBEsol": [90.0, 90.1, 89.8], "LDA": [89.9, 90.2, 89.7]}, "volume_per_formula_unit_A3": {"r²SCAN+rVV10": 61.83, "PBEsol": 61.54, "LDA": 59.6}, "mean_polar_shift_of_Ti_along_a_b_c_A": {"r²SCAN+rVV10": [0.087, -0.085, 0.073], "PBEsol": [0.092, -0.093, 0.079], "LDA": [0.078, -0.076, 0.063]}, "polarisation_of_the_ions'_shifts_by_formal_charges_uC_per_cm2": {"r²SCAN+rVV10": 19.2, "PBEsol": 21.5, "LDA": 18.3}, "mean_angle_at_the_anions_that_join_octahedra_deg": {"r²SCAN+rVV10": 164.0, "PBEsol": 163.1, "LDA": 163.2}, "what_explains_them_in_r²SCAN+rVV10": {"by_element": {"Sr": {"mean_bond_A": 2.7, "shortest_bond_A": 2.484, "coordination": 9.9, "largest_shift_A": 0.21, "mean_PBEsol_born_charge_along_a_b_c_e": [2.52, 2.57, 2.52]}, "Ti": {"mean_bond_A": 1.939, "shortest_bond_A": 1.796, "coordination": 5.4, "largest_shift_A": 0.19, "mean_PBEsol_born_charge_along_a_b_c_e": [6.18, 5.81, 6.3]}, "Y": {"mean_bond_A": 2.161, "shortest_bond_A": 2.122, "coordination": 6.0, "largest_shift_A": 0.07, "mean_PBEsol_born_charge_along_a_b_c_e": [5.0, 3.91, 4.98]}, "O": {"largest_shift_A": 0.49, "mean_PBEsol_born_charge_along_a_b_c_e": [-2.92, -2.73, -2.96]}, "F": {"largest_shift_A": 0.51, "mean_PBEsol_born_charge_along_a_b_c_e": [-1.3, -2.4, -1.32]}}, "framework's_bonds": {"ideal": 48, "lost": 0, "new": 0}, "valence_edge": {"over_the_mean_potential_at_the_oxygen_cores_eV": 122.09, "elements'_shares": {"O": 0.96}}, "conduction_edge": {"over_the_mean_potential_at_the_oxygen_cores_eV": 124.73, "elements'_shares": {"Ti": 0.9, "O": 0.07}}}, "changes": {"from": "perovskite SrTiO₃, stress-free", "1000 over the mean static permittivity": {"r²SCAN+rVV10": 14.9, "PBEsol": 14.5, "LDA": 14.4, "methods_agree_on_the_sign": "yes"}, "the permittivity between fields of ±1 MV/cm along the most polarisable axis": {"r²SCAN+rVV10": -40.0, "PBEsol": -68.0, "LDA": -25.0, "methods_agree_on_the_sign": "yes"}, "the gap, in eV": {"r²SCAN+rVV10": 0.26, "PBEsol": 0.19, "LDA": 0.22, "HSE06": 0.3, "dielectric-dependent hybrid": 0.53, "methods_agree_on_the_sign": "yes"}}, "r²SCAN+rVV10_structure": {"cell_A": [[7.901, 0.012, -0.007], [0.012, 7.931, 0.001], [-0.007, 0.001, 7.894]], "fractional_positions": {"Sr": "0.9917 0.9903 0.0197; 0.9969 0.9921 0.4979; 0.9954 0.4939 0.0134; 0.9979 0.4891 0.4955; 0.5155 0.0035 0.0110; 0.5152 0.0003 0.4987; 0.5088 0.4924 0.0122; 0.5158 0.4886 0.4881", "Ti": "0.2548 0.2363 0.2581; 0.2636 0.2657 0.7559; 0.2599 0.7381 0.2516; 0.7560 0.2441 0.2540; 0.7650 0.2413 0.7552; 0.7556 0.7422 0.2590; 0.7464 0.7358 0.7585", "Y": "0.2519 0.7467 0.7473", "O": "0.2551 0.2846 0.9929; 0.9976 0.2464 0.2428; 0.2550 0.0104 0.2104; 0.2412 0.2143 0.4957; 0.9958 0.2902 0.7525; 0.2148 0.7279 0.0161; 0.9914 0.7561 0.2723; 0.2457 0.5022 0.2812; 0.2650 0.8048 0.4792; 0.9793 0.7236 0.7152; 0.2873 0.4849 0.7041; 0.7443 0.2485 0.0002; 0.4997 0.2567 0.2527; 0.7447 0.0028 0.2528; 0.7529 0.2570 0.4976; 0.4927 0.2120 0.7465; 0.7861 0.0114 0.7461; 0.7688 0.7523 0.9997; 0.4985 0.7427 0.2250; 0.7540 0.4992 0.2454; 0.7210 0.7454 0.4934; 0.5164 0.8056 0.7672; 0.7090 0.5021 0.7554", "F": "0.1932 0.0186 0.7797"}}, "notes_on_the_results": {"doubts": ["In r²SCAN+rVV10 a field of 1 MV/cm seems to switch the cell to another polarisation or form, which may even lie slightly lower, so the permittivity between the fields includes that jump, and may not be reversible.", "In PBEsol and the LDA a field of 1 MV/cm polarises it over 50% more than its static permittivity would, so it's probably driven into or near another form, and may not come back.", "In r²SCAN+rVV10, PBEsol and the LDA the cell is polar, so its permittivity may be a frozen ferroelectric's, and far from that at room temperature."]}, "run_times": ["a search with the learned potential PET-MAD (40 atoms): 271 s on 16 vCPUs (AMD EPYC).", "PBEsol relaxation in VASP, 4 runs (40 atoms): 318 to 755 s each on 32 vCPUs (AMD EPYC, Intel Xeon).", "PBEsol forces on displaced atoms in VASP, 13 runs (40 atoms): 1,085 to 2,456 s each on 32 vCPUs (AMD EPYC, Intel Xeon).", "r²SCAN+rVV10 relaxation in VASP (40 atoms): 1,285 s on 32 vCPUs (AMD EPYC).", "PBEsol permittivity and Born charges by perturbation theory in VASP, 2 runs (40 atoms): 1,806 to 1,936 s each on 32 vCPUs (AMD EPYC).", "r²SCAN+rVV10 forces on displaced atoms in VASP, 8 runs (40 atoms): 988 to 1,556 s each on 32 vCPUs (AMD EPYC, Intel Xeon).", "r²SCAN+rVV10 relaxation under constant forces in VASP, 7 runs (40 atoms): 1,014 to 1,576 s each on 32 vCPUs (AMD EPYC, Intel Xeon).", "r²SCAN+rVV10 levels on a fine mesh in VASP (40 atoms): 1,078 s on 32 vCPUs (AMD EPYC).", "PBEsol relaxation under constant forces in VASP, 3 runs (40 atoms): 365 to 1,267 s each on 32 vCPUs (AMD EPYC).", "PBEsol levels on a fine mesh in VASP, 2 runs (40 atoms): 638 to 796 s each on 32 vCPUs (AMD EPYC).", "LDA relaxation in VASP (40 atoms): 530 s on 32 vCPUs (AMD EPYC).", "LDA forces on displaced atoms in VASP, 5 runs (40 atoms): 298 to 1,385 s each on 32 vCPUs (AMD EPYC, Intel Xeon).", "LDA permittivity and Born charges by perturbation theory in VASP (40 atoms): 1,568 s on 32 vCPUs (AMD EPYC).", "LDA relaxation under constant forces in VASP, 3 runs (40 atoms): 194 to 1,246 s each on 32 vCPUs (AMD EPYC, Intel Xeon).", "LDA levels on a fine mesh in VASP (40 atoms): 711 s on 32 vCPUs (AMD EPYC).", "HSE06 single point in VASP (40 atoms): 879 s on 32 vCPUs (AMD EPYC).", "dielectric-dependent hybrid single point in VASP (40 atoms): 820 s on 32 vCPUs (Intel Xeon)."]}